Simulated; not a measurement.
{"formula": "AuScSnSeS2", "space_group": "Cmcm", "property": "surface energy and band edges", "of": {"face": "(0 1 0)", "termination": "Sn, with Au at 0.56 Å beneath it as cut"}, "method": {"name": "r²SCAN on a slab, with HSE06 for the band edges that are marked so", "program": "dft", "known_error": "In our tests on ten faces, ionisation energies were on average 0.4 eV off in HSE06 and 0.8 in r²SCAN, and up to 1.1 and 1.7 too low (MgO), and seven faces' affinities 0.3 and 0.4 eV off on average, and up to 0.9 and 1.2; the surface energy is untested."}, "notes": ["The cut breaks 10.1 Au–Sn (2.92 Å) bonds per nm², for the two new faces together.", "The slab is bare and stoichiometric. A learned potential (PET-OMat) chose its cut and starting positions, from which r²SCAN relaxed it, with its middle held. A reconstruction may have been missed.", "The values leave out spin–orbit coupling."], "caution": "Some of these results are doubtful; see the notes after them.", "structure": {"cell": {"a": 3.881, "b": 14.082, "c": 10.241}, "sites": [["Au", "4c", 0, 0.3474, 0.25], ["Sc", "4a", 0, 0, 0], ["Sn", "4c", 0, 0.6922, 0.25], ["Se", "4c", 0, 0.0521, 0.25], ["S", "8f", 0, 0.3757, 0.0234]], "relaxed_in": "r²SCAN", "starting_structure": "a calculated one from the Open Quantum Materials Database", "slab": {"atoms": 36, "thickness_A": 21.1, "surface_cell": {"a": 3.88, "b": 10.24, "gamma": 90.0}}}, "values": {"surface_energy_J_per_m2": 0.24, "ionisation_energy_eV": 4.58, "electron_affinity_eV": 4.13, "ionisation_energy_hse06_eV": 4.68, "electron_affinity_hse06_eV": 3.94, "gap_at_face_eV": 0.44, "tensile_surface_stress_averaged_over_directions_N_per_m": 0.3, "outer_atoms_move_out_from_slab_middle_A": {"Sn": -0.01}}, "ground_state": {"method": "r²SCAN", "program": "dft", "energy_above_hull_meV_per_atom": 82, "magnetic_order": "none"}, "notes_on_the_results": {"notes": ["Relaxed in a learned potential, the crystal itself gains a little by distorting, which may have lowered this surface energy by up to 0.02 J/m².", "The remaining notes are on the crystal's structure and ground state.", "In r²SCAN, a gap as narrow as this crystal's is often half the real one, or less."]}, "run_times": {"this_property": ["The learned potential PET-OMat, first guess at the structure, which DFT may not use (12 atoms): 11 s on 4 vCPUs (AMD EPYC).", "The learned potential PET-OMat, screening and relaxations of candidate slabs, 3 runs (at most 128 atoms): from 61 s (1 face) to 9.7 min (14 faces) on 16 vCPUs, summing to 13 min.", "r²SCAN relaxation in a fixed cell, 7 runs (cell with vacuum): from 18 s (24 atoms, 18 k-points, 6 steps) to 7.7 min (60 atoms, 30 k-points, 10 steps) on 16 vCPUs, summing to 18 min.", "r²SCAN single point, 3 runs: from 28 s (12 atoms, 120 k-points) to 55 s (24 atoms, 24 k-points, cell with vacuum) on 4 vCPUs (Intel Xeon), summing to 2.0 min.", "r²SCAN single point, 7 runs: from 13 s (24 atoms, 4×4×4 k-mesh) to 1.7 min (60 atoms, 56 k-points, cell with vacuum) on 16 vCPUs (Intel Xeon), summing to 6.9 min.", "r²SCAN single point with band energies, 2 runs (cell with vacuum): 44 s (36 atoms, 24 k-points, bands at 21 k-points) and 4.5 min (72 atoms, 16 k-points, bands at 20 k-points) on 16 vCPUs (Intel Xeon).", "r²SCAN single point with band energies, 2 runs (12 atoms, bands at 1 k-point): 12 s (81 k-points) and 15 s (80 k-points) on 4 vCPUs (Intel Xeon).", "HSE06 single point with band energies (12 atoms, 81 k-points, bands at 4 k-points): 61 s on 16 vCPUs (Intel Xeon).", "HSE06 single point (24 atoms, 10 k-points, cell with vacuum): 74 s on 16 vCPUs (Intel Xeon).", "Together these used 12 vCPU-hours.", "These runs were for 3 cuts of its faces together."]}}